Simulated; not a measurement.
{"formula": "PrCrO3", "space_group": "Pnma", "property": "altermagnetism and spin splitting", "method": {"name": "r²SCAN+U (U = 1 eV on Cr)", "program": "our DFT code", "known_error": "Its classing of a given order agreed with a second analysis for all 137 antiferromagnets in our tests, and r²SCAN overstated the largest splitting by 40% in the one metal that we set against photoemission (Yang et al., arXiv:2405.12575)."}, "notes": ["In the calculated order, spins are opposed in all of the Cr–Cr pairs at 3.88 Å and in none at 5.48 Å. The real crystal's pattern can be another.", "A mean splitting is over a k-mesh with points where symmetry allows no splitting, which in our tests made it typically 5% too low, and can hide most of a small one.", "The class leaves out the moments of the 4f electrons that are held in the core, and so holds only while those have no order of their own.", "The remaining notes are on the crystal's structure and ground state.", "Pr is calculated as trivalent, with its 4f electrons held in the core, so their moment and levels are left out. Its PAW file is pslibrary's, regenerated with an added f projector that was set by agreement with VASP.", "Pr's filled 4f level can really lie above the anions' bands, and narrow the gap greatly.", "In our tests on oxides, the gap in r²SCAN with a U missed measured ones by 0.5 eV on average, and was about as often too wide as too narrow.", "r²SCAN+U can choose the wrong magnetic order, or give one to a crystal that really has none."], "structure": {"cell": {"a": 5.507, "b": 7.748, "c": 5.474}, "sites": [["Pr", "4c", 0.0376, 0.25, 0.4914], ["Cr", "4a", 0, 0, 0], ["O", "4c", 0.4855, 0.25, 0.5748], ["O", "8d", 0.2165, 0.5403, 0.7163]], "relaxed_in": "r²SCAN+U (U = 1 eV on Cr)", "starting_structure": "a calculated one from the Materials Project"}, "values": {"is_altermagnet_without_4f_moments": true, "largest_spin_moment_within_a_sphere_without_4f_moments_μB": 2.38, "wave_type": "d", "mean_splitting_in_the_top_1_eV_of_filled_states_eV": 0.015, "mean_splitting_in_the_bottom_1_eV_of_empty_states_eV": 0.008, "largest_splitting_in_those_filled_states_eV": 0.102, "is_clearly_below_other_sorts_of_order": true, "best_other_order_less_best_altermagnet_meV_per_magnetic_atom": 7.9}, "ground_state": {"method": "r²SCAN+U", "program": "our DFT code", "energy_above_hull_meV_per_atom": 0, "magnetic_order_without_4f_moments": "antiferromagnetic"}, "notes_on_the_results": {"notes": ["It is an altermagnet, of d-wave type. No translation or inversion takes one spin's atoms to the other's, but a twofold screw rotation does. So the two spins' bands are split, with a sign that changes across two surfaces through Γ. Of the orders that were searched, the best that isn't an altermagnet lies 7.9 meV per Cr higher. That compares the best order of each sort on the structure and k-points of the search's rougher runs, and so leaves out what each gains by relaxing. An order that alternates from cell to cell is no altermagnet. For each of the 7 distinct ways to double the cell, the one that is most like this order was also run, with no atom moved from this order's own relaxed structure. The lowest of those, which alternates across the (010) planes, lies 8.6 meV per Cr higher. The energy that is given for the best other order counts the lowest of the doubled cells too.", "The splittings leave out spin–orbit coupling, and are between each band and the same band of the other spin at its k-point. The largest splitting found in the top 1 eV of the filled states is 0.10 eV, between −0.28 and −0.18 eV from the valence top, at a point near k = (0, 0.33, 0.17). Bands are paired in order of energy, which understates a splitting where they cross. Here k is in the reciprocal axes of the conventional cell."]}, "run_times": {"this_property": ["Our DFT code, r²SCAN+U single point, 8 runs (spin-polarised): from 16 s (20 atoms, 128 k-points) to 69 s (40 atoms, 64 k-points) on 16 vCPUs (AMD EPYC), summing to 6.6 min."]}}